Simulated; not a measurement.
{"formula": "Mg2AgIn3", "space_group": "Pmm2", "property": "plasma frequency and Fermi velocity", "method": {"name": "r²SCAN", "program": "The DFT code and BoltzTraP2 26.3.1", "known_error": "In our tests on 28 metals, its plasma frequencies missed the measured ones by 13% in the median and were mostly too high, most of all in the magnets Fe and FeSn, at 1.7 and 2.6 times the measured."}, "notes": ["BoltzTraP2 interpolated the bands from 4515 irreducible k-points. The sums over the Fermi surface are at 300 K, without spin–orbit coupling. The plasma frequency is Drude's, unscreened. All electrons are taken to have one mean free path λ, which isn't calculated. Correlations that make electrons heavier are left out."], "values": {"plasma_frequency_eV": 7.85, "rms_fermi_velocity_1e5_m_per_s": 12.0, "resistivity_times_mean_free_path_1e-16_ohm_m2": 10.1, "lowest_plasma_frequency_eV": 7.08, "highest_plasma_frequency_eV": 8.69, "resistivity_times_mean_free_path_along_best_axis_1e-16_ohm_m2": 8.5, "resistivity_times_mean_free_path_along_worst_axis_1e-16_ohm_m2": 12.0}, "structure": {"cell": {"a": 3.112, "b": 4.54, "c": 9.68}, "sites": [["Mg", "1a", 0, 0, 0], ["Mg", "1b", 0, 0.5, 0.4438], ["Ag", "1c", 0.5, 0, 0.323], ["In", "1c", 0.5, 0, 0.6176], ["In", "1d", 0.5, 0.5, 0.1515], ["In", "1d", 0.5, 0.5, 0.8241]], "relaxed_in": "r²SCAN", "starting_structure": "a calculated one from the Alexandria database"}, "ground_state": {"method": "r²SCAN", "program": "dft", "energy_above_hull_meV_per_atom": 66, "magnetic_order": "none"}, "notes_on_the_results": {"notes": ["The plasma frequency is 8.69 eV along c, 7.68 along a and 7.08 along b, with a root mean square of 7.85. On their own k-mesh, these sums have 0.37 states per eV and atom at the Fermi level.", "The resistivity times λ is 8.50 × 10⁻¹⁶ Ω m² along c, 10.3 along a and 12.0 along b, with a harmonic mean of 10.1."]}, "run_times": {"this_property": ["r²SCAN single point with band energies (6 atoms, 324 k-points, bands at 115 k-points): 40 s on 4 vCPUs (Intel Xeon).", "r²SCAN single point with band energies, 9 runs (6 atoms, 324 k-points): from 9 s (bands at 264 k-points) to 33 s (bands at 2,258 k-points) on 16 vCPUs, summing to 2.6 min.", "BoltzTraP2, band interpolation and Boltzmann transport, 4 runs (6 atoms, 6 bands): from 12 s (264 irreducible k-points) to 28 s (1,740 irreducible k-points) on 4 vCPUs (AMD EPYC), summing to 66 s.", "BoltzTraP2, band interpolation and Boltzmann transport (6 atoms, 6 bands, 4,515 irreducible k-points): 68 s on 32 vCPUs (Intel Xeon).", "Together these used 86 vCPU-minutes."]}}